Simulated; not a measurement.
{"formula": "BaGa2TeO6", "space_group": "C2/c", "property": "relaxed structure and formation energy", "method": {"name": "r²SCAN", "program": "dft", "known_error": "On oxides and halides in our tests, it missed measured formation enthalpies by 0.07 eV per atom and volumes by 1% on average. Its competing phases and elements may have used any of our builds. Put on one zero, their energies agreed within 0.13 meV per atom in nine of ten, but about one magnetic run in fifty ended in another state."}, "notes": ["A learned potential took the relaxation's first steps, and DFT finished it. No distortion of lower symmetry was looked for, except any that an order of spins or orbitals brings, so the crystal may be unstable against one.", "The values with spin–orbit coupling rest on a further run, with no atom moved. All the others leave it out.", "The hull is built from a list of measured and predicted phases of these elements, in the same method. Most of those were relaxed by a learned potential and then loosely by DFT, which in a few left the potential's cell as it was.", "A label such as O1 counts that element's sites, in the structure's order.", "The formation energy is relative to bcc Ba, α-Ga, trigonal Te and O₂ molecules.", "Our list of phases has no other structure of this formula, so none was compared.", "The gap in r²SCAN is typically 20 to 30% too narrow, by our tests."], "structure": {"cell": {"a": 10.801, "b": 10.043, "c": 6.039, "beta": 107.36}, "sites": [["Ba", "4e", 0, 0.1554, 0.25], ["Ga", "8f", 0.2222, 0.0924, 0.816], ["Te", "4e", 0, 0.6346, 0.25], ["O", "8f", 0.1098, 0.3542, 0.0951], ["O", "8f", 0.1155, 0.2403, 0.6821], ["O", "8f", 0.1705, 0.0149, 0.0518]], "relaxed_in": "r²SCAN", "before_relaxation": {"source": "a calculated one from the Alexandria database", "space_group": "C2/c", "cell": {"a": 10.993, "b": 10.084, "c": 6.112, "beta": 107.6}, "sites": [["Ba", "4e", 0, 0.1595, 0.25], ["Ga", "8f", 0.2208, 0.0909, 0.8161], ["Te", "4e", 0, 0.6316, 0.25], ["O", "8f", 0.1101, 0.3625, 0.0986], ["O", "8f", 0.1162, 0.2429, 0.6831], ["O", "8f", 0.1653, 0.0153, 0.049]]}}, "values": {"formation_energy_eV_per_atom": -2.02, "energy_above_hull_meV_per_atom": 74, "cohesive_energy_eV_per_atom": 4.72, "band_gap_eV": 3.52, "gap_is_direct": false, "least_direct_gap_eV": 3.55, "density_g_per_cm3": 5.32, "volume_Å3_per_atom": 15.63, "magnetic_order": "none", "formation_energy_with_spin_orbit_eV_per_atom": -2.014, "band_gap_with_spin_orbit_eV": 3.5, "least_direct_gap_with_spin_orbit_eV": 3.53, "dimensions_of_bonding": 3, "is_polar": false, "nearest_neighbours_Å": {"Ga–O": 1.81, "Te–O": 1.9, "Ba–O": 2.63}, "neighbours": {"Ba": "8 O at 2.63 to 2.85 Å", "Ga": "4 O at 1.81 to 1.91 Å [GaO₄ tetrahedron, angles 96 to 116°]", "Te": "4 O (2 at 1.90 and 2 at 2.07 Å)", "O1": "1 Ga at 1.81 Å, 1 Te at 2.07 Å (Ga–O–Te 120°) and 1 Ba at 2.63 Å", "O2": "1 Te at 1.90 Å, 1 Ga at 1.91 Å (Te–O–Ga 141°) and 1 Ba at 2.67 Å", "O3": "2 Ga at 1.85 and 1.87 Å (145° apart) and 2 Ba at 2.76 and 2.85 Å"}, "shortest_distances_of_other_pairs_Å": {"Ba–Ga": 3.4, "Ga–Ga": 3.54}, "lowest_mixture_of_other_formulas": [{"formula": "Ba3Te4O11", "space_group": "P-1", "share_of_atoms": 0.45, "formation_energy_eV_per_atom": -1.95, "structure_is_from": "the Materials Project"}, {"formula": "BaGa4O7", "space_group": "P6_3/m", "share_of_atoms": 0.3, "formation_energy_eV_per_atom": -2.316, "structure_is_by_analogy": true}, {"formula": "Ga2O3", "space_group": "C2/m", "share_of_atoms": 0.25, "formation_energy_eV_per_atom": -2.087, "structure_is_from": "the Materials Project"}], "energy_above_that_mixture_meV_per_atom": 74}, "notes_on_the_results": {"notes": ["Through its 8 O, Ba shares edges with 2 Ba, 4 Ga and 2 Te, and corners with 4 Ga. Through its 4 O, Ga shares edges with 2 Ba, and corners with 2 Ba, 2 Ga (Ga–O–Ga 145°) and 2 Te. Through its 4 O, Te shares edges with 2 Ba, and corners with 4 Ga.", "No moments survive from a start with parallel spins.", "The band gap is indirect, from a point near k = (0, 0.67, 0) to a point near k = (0.55, 0, −0.06). The least direct gap lies at a point near k = (0, 0.69, 0). Here k is in the reciprocal axes of the conventional cell."]}, "run_times": {"relaxation_and_ground_state": ["The learned potential PET-MAD, first guess at the structure, which DFT may not use (20 atoms): 11 s on 4 vCPUs (Intel Xeon).", "r²SCAN single point, 2 runs (20 atoms): 11 s (24 k-points) and 31 s (36 k-points, spin-polarised) on 4 vCPUs (AMD EPYC).", "r²SCAN single point (20 atoms, 120 k-points): 12 s on 16 vCPUs (AMD EPYC).", "r²SCAN relaxation (20 atoms, 36 k-points, 7 steps): 14 s on 16 vCPUs (AMD EPYC).", "r²SCAN single point with band energies (20 atoms, 36 k-points, bands at 81 k-points): 20 s on 16 vCPUs (AMD EPYC).", "r²SCAN single point with band energies (20 atoms, 36 k-points, bands at 20 k-points): 17 s on 4 vCPUs (AMD EPYC).", "r²SCAN+SOC single point with band energies (20 atoms, 24 k-points, bands at 14 k-points): 19 s on 16 vCPUs (AMD EPYC).", "Together these used 22 vCPU-minutes."]}}